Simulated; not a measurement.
{"formula": "AgZnF4", "space_group": "P2_1/c", "property": "electric field gradients and quadrupole couplings", "method": {"name": "r²SCAN", "program": "dft", "known_error": "In our tests on 74 crystals, none a known magnet or with a U, 83 quadrupole couplings lay typically 10% from the measured ones, but small ones can be far off, and in four salts with nearly degenerate d orbitals Fe's Mössbauer splittings were mostly 1.6 to 3 times too large."}, "notes": ["The gradients are for atoms at rest. Vzz is the tensor's principal value of largest size. A coupling is the size of eQVzz/h, for the isotope's tabulated quadrupole moment Q (Stone, IAEA, INDC(NDS)-0833, 2021). A site's number counts its element's sites in the structure's order.", "The gradients are those of the magnetic state, whose order, uneven filling of the orbitals or slight distortion can give a site a gradient or an asymmetry that the structure's symmetry forbids. Where it makes a site's atoms differ, the largest is given. An NQR line leaves out the hyperfine field of that order, which would split it.", "The remaining notes are on the crystal's structure and ground state.", "r²SCAN can choose the wrong magnetic order, or give one to a crystal that really has none."], "caution": "Some of these results are doubtful; see the notes after them.", "structure": {"cell": {"a": 5.667, "b": 4.917, "c": 5.791, "beta": 106.8}, "sites": [["Ag", "2a", 0, 0, 0], ["Zn", "2d", 0.5, 0, 0.5], ["F", "4e", 0.1707, 0.1686, 0.4062], ["F", "4e", 0.3639, 0.6986, 0.6757]], "relaxed_in": "r²SCAN", "starting_structure": "a calculated one, made by putting other elements into a structure from the Materials Project or the Crystallography Open Database and relaxing it with the learned potential PET-OMat"}, "values": {"sites": {"Ag": {"Vzz_1e21_V_per_m2": -15.5, "asymmetry": 0.81}, "Zn": {"Vzz_1e21_V_per_m2": -1.99, "asymmetry": 0.24, "Vzz_axis": "towards a neighbouring F", "isotope": "67Zn", "quadrupole_coupling_size_MHz": 5.86, "highest_NQR_line_MHz": 1.74}, "F1": {"Vzz_1e21_V_per_m2": 12.6, "asymmetry": 0.57}, "F2": {"Vzz_1e21_V_per_m2": -9.03, "asymmetry": 0.24}}}, "ground_state": {"method": "r²SCAN", "program": "dft", "energy_above_hull_meV_per_atom": 29, "magnetic_order": "antiferromagnetic"}, "notes_on_the_results": {"notes": ["Where the asymmetry is near 1, Vzz's sign and axis say little.", "The remaining notes are on the crystal's structure and ground state.", "Started from a learned potential's guess instead, DFT relaxes the crystal into another form, with space group P2_1/c and 12.16 Å³ per atom, which is 3 meV per atom lower.", "Without a U, the gap in r²SCAN of a compound with moments on an open d shell can be several times too narrow."]}, "run_times": {"this_property": ["r²SCAN single point with electric field gradients (24 atoms, 128 k-points, spin-polarised): 40 s on 16 vCPUs (AMD EPYC)."]}}